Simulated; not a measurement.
{"series": "Ions by the loss of Me from GeMe2Clₙ, in the gas", "what_changes": "the number of Cl ligands, n", "about": "These values are gathered from the members' own records, and the series may have further members that aren't given here. A pair of members is compared in the methods that have both. The methods disagree on it if two put it in opposite orders, each by more than any stated margin, and it's otherwise too close to tell if one is within that margin. Signs are counted likewise. A percentage is null where the mean size is within the margin. Agreement between methods doesn't show that they're right.", "quantities": [{"quantity": "the threshold at 0 K of dissociative attachment, with the electron on what is lost, in eV", "methods_and_checks": ["A threshold is the least energy that an electron has to bring for the parts at rest, with no barrier or resonance calculated, and a negative one means that the step gives out energy. Single points in PySCF, in a triple-zeta basis with diffuse functions (quadruple zeta for CCSD(T)), on ωB97X-D3(BJ) structures, with a shared spin–orbit shift and, unless the value is vertical, zero-point energy. A member may never have been made. Each ion has the lowest form that any start reached. Other isomers weren't searched for, and may lie lower. Thresholds of attachment aren't checked against measurements."], "members": [{"member": "e⁻ + GeMe2 → GeMe + CH3⁻", "note": "GeMe2 keeps 1 imaginary mode, of up to 65i cm⁻¹, which pushing the atoms that way didn't remove.", "ωB97M-V": 2.68, "PBE0-D3(BJ)": 2.74, "r²SCAN-D4": 2.66, "B2GP-PLYP-D3(BJ)": 2.73, "CCSD(T)": 2.68}, {"member": "e⁻ + GeMe2Cl → GeMeCl + CH3⁻", "ωB97M-V": 1.61, "PBE0-D3(BJ)": 1.84, "r²SCAN-D4": 1.83, "B2GP-PLYP-D3(BJ)": 1.75, "CCSD(T)": 1.65}, {"member": "e⁻ + GeMe2Cl2 → GeMeCl2 + CH3⁻", "ωB97M-V": 3.32, "PBE0-D3(BJ)": 3.35, "r²SCAN-D4": 3.21, "B2GP-PLYP-D3(BJ)": 3.4, "CCSD(T)": 3.39}], "agreement": {"margin": 0.05, "all methods": {"on_each_member's_sign": {"agree": 3, "disagree": 0}, "on_each_pair's_order": {"agree": 3, "disagree": 0}}, "PBE0-D3(BJ) against ωB97M-V": {"on_each_member's_sign": {"agree": 3, "disagree": 0}, "on_each_pair's_order": {"agree": 3, "disagree": 0}, "mean_difference": 0.107, "mean_absolute_difference_as_percent_of_the_mean_size": 4.2, "mean_absolute_difference_in_changes_between_members_as_percent_of_their_mean_size": 11.7}, "r²SCAN-D4 against ωB97M-V": {"on_each_member's_sign": {"agree": 3, "disagree": 0}, "on_each_pair's_order": {"agree": 3, "disagree": 0}, "mean_difference": 0.03, "mean_absolute_difference_as_percent_of_the_mean_size": 4.6, "mean_absolute_difference_in_changes_between_members_as_percent_of_their_mean_size": 19.3}, "B2GP-PLYP-D3(BJ) against ωB97M-V": {"on_each_member's_sign": {"agree": 3, "disagree": 0}, "on_each_pair's_order": {"agree": 3, "disagree": 0}, "mean_difference": 0.09, "mean_absolute_difference_as_percent_of_the_mean_size": 3.5, "mean_absolute_difference_in_changes_between_members_as_percent_of_their_mean_size": 5.3}, "CCSD(T) against ωB97M-V": {"on_each_member's_sign": {"agree": 3, "disagree": 0}, "on_each_pair's_order": {"agree": 3, "disagree": 0}, "mean_difference": 0.0367, "mean_absolute_difference_as_percent_of_the_mean_size": 1.4, "mean_absolute_difference_in_changes_between_members_as_percent_of_their_mean_size": 4.1}}}, {"quantity": "the threshold at 0 K of dissociative ionisation, in eV", "methods_and_checks": ["A threshold is the least energy that an electron has to bring for the parts at rest, with no barrier or resonance calculated, and a negative one means that the step gives out energy. Single points in PySCF, in a triple-zeta basis with diffuse functions (quadruple zeta for CCSD(T)), on ωB97X-D3(BJ) structures, with a shared spin–orbit shift and, unless the value is vertical, zero-point energy. A member may never have been made. Each ion has the lowest form that any start reached. Other isomers weren't searched for, and may lie lower. The check that follows covers only the members that are marked as within it. On 16 measured thresholds of dissociative ionisation (of halomethanes, three hydrides and three carbonyls), ωB97M-V is off by a mean of 0.25 eV (2.1%), which passes the limit of 3% that was set beforehand, as do its trends."], "members": [{"member": "e⁻ + GeMe2 → GeMe⁺ + CH3 + 2 e⁻", "note": "GeMe2 keeps 1 imaginary mode, of up to 65i cm⁻¹, which pushing the atoms that way didn't remove.", "ωB97M-V": 9.63, "PBE0-D3(BJ)": 9.68, "r²SCAN-D4": 9.65, "B2GP-PLYP-D3(BJ)": 9.64, "CCSD(T)": 9.74}, {"member": "e⁻ + GeMe2Cl → GeMeCl⁺ + CH3 + 2 e⁻", "ωB97M-V": 10.44, "PBE0-D3(BJ)": 10.44, "r²SCAN-D4": 10.33, "B2GP-PLYP-D3(BJ)": 10.44, "CCSD(T)": 10.56}, {"member": "e⁻ + GeMe2Cl2 → GeMeCl2⁺ + CH3 + 2 e⁻", "ωB97M-V": 11.02, "PBE0-D3(BJ)": 10.95, "r²SCAN-D4": 10.83, "B2GP-PLYP-D3(BJ)": 10.98, "CCSD(T)": 11.09}], "agreement": {"margin": 0.05, "all methods": {"on_each_member's_sign": {"agree": 3, "disagree": 0}, "on_each_pair's_order": {"agree": 3, "disagree": 0}}, "PBE0-D3(BJ) against ωB97M-V": {"on_each_member's_sign": {"agree": 3, "disagree": 0}, "on_each_pair's_order": {"agree": 3, "disagree": 0}, "mean_difference": -0.00667, "mean_absolute_difference_as_percent_of_the_mean_size": 0.4, "mean_absolute_difference_in_changes_between_members_as_percent_of_their_mean_size": 8.6}, "r²SCAN-D4 against ωB97M-V": {"on_each_member's_sign": {"agree": 3, "disagree": 0}, "on_each_pair's_order": {"agree": 3, "disagree": 0}, "mean_difference": -0.0933, "mean_absolute_difference_as_percent_of_the_mean_size": 1.0, "mean_absolute_difference_in_changes_between_members_as_percent_of_their_mean_size": 15.1}, "B2GP-PLYP-D3(BJ) against ωB97M-V": {"on_each_member's_sign": {"agree": 3, "disagree": 0}, "on_each_pair's_order": {"agree": 3, "disagree": 0}, "mean_difference": -0.01, "mean_absolute_difference_as_percent_of_the_mean_size": 0.2, "mean_absolute_difference_in_changes_between_members_as_percent_of_their_mean_size": 3.6}, "CCSD(T) against ωB97M-V": {"on_each_member's_sign": {"agree": 3, "disagree": 0}, "on_each_pair's_order": {"agree": 3, "disagree": 0}, "mean_difference": 0.1, "mean_absolute_difference_as_percent_of_the_mean_size": 1.0, "mean_absolute_difference_in_changes_between_members_as_percent_of_their_mean_size": 3.6}}}, {"quantity": "the threshold at 0 K of dissociative attachment, with the electron on what remains, in eV", "methods_and_checks": ["A threshold is the least energy that an electron has to bring for the parts at rest, with no barrier or resonance calculated, and a negative one means that the step gives out energy. Single points in PySCF, in a triple-zeta basis with diffuse functions (quadruple zeta for CCSD(T)), on ωB97X-D3(BJ) structures, with a shared spin–orbit shift and, unless the value is vertical, zero-point energy. A member may never have been made. Each ion has the lowest form that any start reached. Other isomers weren't searched for, and may lie lower. Thresholds of attachment aren't checked against measurements."], "members": [{"member": "e⁻ + GeMe2 → GeMe⁻ + CH3", "note": "GeMe2 keeps 1 imaginary mode, of up to 65i cm⁻¹, which pushing the atoms that way didn't remove.", "ωB97M-V": 2.02, "PBE0-D3(BJ)": 1.82, "r²SCAN-D4": 1.56, "B2GP-PLYP-D3(BJ)": 1.94, "CCSD(T)": 1.91}, {"member": "e⁻ + GeMe2Cl → GeMeCl⁻ + CH3", "ωB97M-V": 0.69, "PBE0-D3(BJ)": 0.72, "r²SCAN-D4": 0.57, "B2GP-PLYP-D3(BJ)": 0.71, "CCSD(T)": 0.69}, {"member": "e⁻ + GeMe2Cl2 → GeMeCl2⁻ + CH3", "ωB97M-V": 0.46, "PBE0-D3(BJ)": 0.51, "r²SCAN-D4": 0.33, "B2GP-PLYP-D3(BJ)": 0.51, "CCSD(T)": 0.53}], "agreement": {"margin": 0.05, "all methods": {"on_each_member's_sign": {"agree": 3, "disagree": 0}, "on_each_pair's_order": {"agree": 3, "disagree": 0}}, "PBE0-D3(BJ) against ωB97M-V": {"on_each_member's_sign": {"agree": 3, "disagree": 0}, "on_each_pair's_order": {"agree": 3, "disagree": 0}, "mean_difference": -0.04, "mean_absolute_difference_as_percent_of_the_mean_size": 8.8, "mean_absolute_difference_in_changes_between_members_as_percent_of_their_mean_size": 16.0}, "r²SCAN-D4 against ωB97M-V": {"on_each_member's_sign": {"agree": 3, "disagree": 0}, "on_each_pair's_order": {"agree": 3, "disagree": 0}, "mean_difference": -0.237, "mean_absolute_difference_as_percent_of_the_mean_size": 22.4, "mean_absolute_difference_in_changes_between_members_as_percent_of_their_mean_size": 21.8}, "B2GP-PLYP-D3(BJ) against ωB97M-V": {"on_each_member's_sign": {"agree": 3, "disagree": 0}, "on_each_pair's_order": {"agree": 3, "disagree": 0}, "mean_difference": -0.00333, "mean_absolute_difference_as_percent_of_the_mean_size": 4.7, "mean_absolute_difference_in_changes_between_members_as_percent_of_their_mean_size": 8.3}, "CCSD(T) against ωB97M-V": {"on_each_member's_sign": {"agree": 3, "disagree": 0}, "on_each_pair's_order": {"agree": 3, "disagree": 0}, "mean_difference": -0.0133, "mean_absolute_difference_as_percent_of_the_mean_size": 5.7, "mean_absolute_difference_in_changes_between_members_as_percent_of_their_mean_size": 11.5}}}]}